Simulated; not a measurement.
{"title": "Selective deposition: binding and first reactions of RuCp₂ [bis(cyclopentadienyl)ruthenium] on chlorinated monoclinic HfO₂(-111), with 2.3 terminal Cl and 6.9 bridging Cl per nm²", "notation": "Cp is cyclopentadienyl.", "series": [{"series": "Selective deposition: RuCp₂ [bis(cyclopentadienyl)ruthenium] on each surface", "what_changes": "the surface"}, {"series": "Selective deposition: each precursor on chlorinated monoclinic HfO₂(-111), with 2.3 terminal Cl and 6.9 bridging Cl per nm²", "what_changes": "the precursor"}], "method": {"slab": "The slab was cut from the bulk crystal, with 3 trilayers, of which the lowest is held. Some of the top layer's O were each exchanged for two Cl, at places that were sought with the learned potential PET-MAD and ranked in r²SCAN+rVV10. Its back has the same ending, which is held too. For this record DFT relaxed all but the 42 held atoms of the slab's 120 (Hf₃₆O₆₀Cl₂₄), in a periodic cell of 11.87 by 12.09 Å at 114° (1.31 nm²) that is 32.5 Å high.", "dft": "Plane-wave PAW DFT, with a cutoff of 540 eV (around which the plane waves fade out), the Γ point alone, Gaussian smearing of 0.01 eV and a dipole correction. Each gas is one molecule in a box, at the same cutoff. Structures were converged on r²SCAN+rVV10's own forces, to 0.03 eV/Å unless a doubt says otherwise, by our optimiser, in which a learned potential only chooses the next point. Each energy is then a single point with a search for lower electronic states, magnetic ones included. The values in HSE06-D3(BJ), optB88-vdW and rev-vdW-DF2 are such single points on r²SCAN+rVV10's structures, and not those methods' own minima or saddles. ωB97M-V was run only where r²SCAN+rVV10 gives the slab a gap of over 1.2 eV in all the states concerned.", "search_for_poses": "Poses of the whole molecule were proposed by the learned potential PET-MAD-S 1.6.0 and another learned potential, from 240 starts and by brief heating. DFT relaxed 6 of the lowest. The bound state is the lowest that stayed whole, of those and of the reactions' own starts, and a lower one may exist.", "search_for_reactions": "None of the sorts of reaction that we search suits this molecule and face, so only its binding was calculated. That doesn't show that it can't react.", "states": "All of these are r²SCAN+rVV10's, unless a key names another method. An atom's number is its place in the cell, and a bonded neighbour is any atom within about 1.3 times the sum of the covalent radii, which at a saddle can be a mere contact. An imaginary wavenumber is from DFT's curvature along a direction that the optimiser's model gave, so its size is a lower limit. A slab's gap and edges are those of the whole thin slab at its k-points, surface states and underside included, so they aren't the material's own. Where a molecule has no bound empty level, its LUMO is a state of its box. The dipole is the whole cell's, and is positive where its positive end is on top. Positions are those of the molecule and the atoms that hold it, with the vacuum along +z."}, "known_errors": ["This method's transition states missed our check against measurements: r²SCAN+rVV10 put 18 of 19, mostly of small molecules on silicon and metals, lower against the gas than experiments do, and was off by 0.38 eV on average (76% of their mean size, or 3.7 decades in a rate at 250 °C), and rev-vdW-DF2 by 0.30 eV (59%). A second check judged r²SCAN+rVV10's mean errors by pass marks that we fixed beforehand. Its measurements are mostly of small molecules, and its desorptions mostly of weakly bound ones, near 200 K. The 55 free-energy barriers to desorption from metals were 22% off, mostly too high, which passes, but is no better than guessing one value for all (rev-vdW-DF2 was 30% off, mostly too low, and misses). Without Au and Ag r²SCAN+rVV10's error is 32%, which would miss. The 31 on bare oxides and graphite were 18% off, which passes (rev-vdW-DF2 was 29% off, and misses). The 20 prefactors of desorption were 1.5 decades off, mostly too high, which only just passes, but is no better than guessing one value for all. The 16 free-energy barriers to a first reaction on metals were 26% off, mostly too low, which misses (rev-vdW-DF2 was 26% off, mostly too low, and misses). The 14 free-energy barriers to a layer's decomposition on metals were 51% off, mostly too high, which misses, and is no better than guessing one value for all (rev-vdW-DF2 was 50% off, and misses). The worst was four times too high, in a perfect layer that left its fragments no free site, and 3 more layers gave no value. The 10 chances that a precursor reacts at a collision were 4.2 decades off, too high in 8, which misses, and is no better than guessing one value for all (rev-vdW-DF2 was 4.0 decades off, too high in 8, and misses). About half of those references are our estimates from the dose that saturates a face, whereas the calculation is for its best site. The 12 chances that H₂ or CH₄ reacts at a collision with a metal were 1.6 decades off, too high in 12, which passes (rev-vdW-DF2 was 1.0 decades off, too high in 10, and passes). The 43 full layers' densities were 27% off, which misses. On metals the outcome was right for 42 of 43 molecules that react on heating, and 18 of 27 that leave whole, which misses. Another 5 of its slowest cases hadn't ended. No rate was checked for a precursor of Mo, Ru or Hf, on a native oxide, or for any precursor on a layer.", "In r²SCAN+rVV10, 39 bound states moved by 0.02 eV on average (1% of the binding), and by 0.2 eV at most. The tops of 34 fastest reactions moved by 0.11 eV (11% of the barrier): four were lower by 0.1 to 0.5 eV, and three were higher, the worst by 0.8 and 1.2 eV. Once a slower reaction's top fell by 0.5 eV, which made it the fastest. Both searches share their potentials and their rules for sites, so they can miss the same path.", "Outside the rates, energies are electronic ones, extrapolated to no smearing, with no zero-point, thermal or entropy terms and no spin–orbit coupling. They hold for this slab and coverage, and the slab's size wasn't varied for this case.", "The face is one ideal slab, without steps, defects or impurities other than any that its description names, and it carries one such molecule in each cell.", "These are calculated steps on ideal slabs, and no forecast of whether or where a film grows, even where the methods agree. A rule that we built on such steps called 22 of 50 published cases of selective deposition rightly (44%), where always saying “no selectivity” gets 25."], "doubts": ["Its Cl are crowded, as close as about 3 Å, so taking one off also releases strain."], "binding": {"value": {"quantity": "adsorption energy, which is negative where it binds. With its sign turned it's the barrier to desorption, if none lies in the way of adsorption", "eV": {"r²SCAN+rVV10": -0.53, "HSE06-D3(BJ)": -0.61, "optB88-vdW": -0.6, "rev-vdW-DF2": -0.45}, "agreement": "The slab's 4 methods with dispersion agree on the sign, and span 0.16 eV, or 30% of r²SCAN+rVV10's value."}, "relaxed_poses_above_the_lowest_in_r²SCAN+rVV10_eV": "0.00, 0.00, 0.00, 0.02, 0.02, 0.02. These are the relaxations' own energies, before any search for a lower magnetic state.", "held_by": "no bond or hydrogen bond, going by distances", "shortest_distances_Å": {"its C to the face's Cl": 3.33}, "states": {"the surface alone": {"bonded_neighbours_Å": {"Cl110": "Hf95 2.50, Hf108 2.68, Hf102 2.73", "Cl112": "Hf108 2.56, Hf90 2.56"}, "bader_charges_e": {"Cl110": -0.67, "Cl112": -0.66}, "gap_eV": {"r²SCAN+rVV10": 3.65, "HSE06-D3(BJ)": 4.64}, "band_edges_from_the_vacuum_eV": {"r²SCAN+rVV10": {"highest_filled": -7.85, "lowest_empty": -4.2}, "HSE06-D3(BJ)": {"highest_filled": -8.45, "lowest_empty": -3.81}}, "dipole_e_Å": -0.02}, "the free molecule": {"bonded_neighbours_Å": {"Ru121": "10 C at 2.18 to 2.18", "C123": "H128 1.08, C122 1.43, C124 1.43, Ru121 2.18", "C126": "H131 1.08, C125 1.43, C122 1.43, Ru121 2.18"}, "bader_charges_e": {"Ru121": 0.66, "C123": -0.11, "C126": -0.11}, "homo_lumo_gap_eV": {"r²SCAN+rVV10": 4.29, "HSE06-D3(BJ)": 5.16}}, "the bound molecule": {"bonded_neighbours_Å": {"Cl110": "Hf95 2.50, Hf108 2.68, Hf102 2.72", "Cl112": "Hf90 2.54, Hf108 2.56", "Ru121": "10 C at 2.17 to 2.18", "C123": "H128 1.08, C124 1.43, C122 1.43, Ru121 2.17", "C126": "H131 1.08, C125 1.43, C122 1.43, Ru121 2.18"}, "bader_charges_e": {"Cl110": -0.67, "Cl112": -0.66, "Ru121": 0.67, "C123": -0.13, "C126": -0.12, "sum over the atoms from the gas": 0.02}, "gap_eV": {"r²SCAN+rVV10": 0.88, "HSE06-D3(BJ)": 2.03}, "dipole_e_Å": 0.07}}, "vibrations": {"method": "r²SCAN+rVV10, harmonic, with imaginary wavenumbers written as negative", "moving_atoms": "C10H10Ru", "zero_point_energy_less_the_reactants_eV": 0.02, "wavenumbers_per_cm": [3239, 3236, 3228, 3228, 3227, 3223, 3214, 3213, 3213, 3205, 1434, 1434, 1429, 1427, 1383, 1382, 1361, 1360, 1273, 1269, 1121, 1116, 1070, 1070, 1060, 1060, 1017, 1016, 1005, 1005, 900, 899, 889, 888, 853, 851, 848, 848, 832, 820, 819, 819, 811, 810, 606, 605, 599, 598, 459, 458, 395, 392, 383, 334, 156, 153, 63, 39, 37, 27, 24, 15, 10]}, "positions_Å": "Hf90 1.55 1.68 14.41; Hf95 2.12 5.70 14.57; Hf102 -1.11 7.04 14.99; Hf108 -1.35 3.44 15.14; Cl110 0.37 5.16 16.27; Cl112 0.33 2.17 16.58; Ru121 0.01 4.44 21.38; C122 -1.02 4.80 19.50; C123 -0.56 3.44 19.54; C124 0.87 3.47 19.63; C125 1.29 4.84 19.66; C126 0.12 5.66 19.58; H127 -2.05 5.12 19.42; H128 -1.17 2.56 19.49; H129 1.52 2.61 19.67; H130 2.31 5.18 19.71; H131 0.10 6.74 19.56; C132 -0.81 3.45 23.13; C133 -1.27 4.80 23.10; C134 -0.13 5.66 23.18; C135 1.04 4.84 23.26; C136 0.62 3.47 23.23; H137 -1.42 2.57 23.09; H138 -2.30 5.12 23.04; H139 -0.15 6.74 23.19; H140 2.06 5.19 23.33; H141 1.27 2.61 23.28"}, "rates": {"about": "Rates are by transition-state theory, from each named method's energies on r²SCAN+rVV10's structures, with a value for each temperature. The spread is the range of the methods' logarithms. rev-vdW-DF2 and optB88-vdW are close kin, so their agreement shows little. Gases are ideal, with their translation, rigid rotation, symmetry number and spin. Calculated vibrations are r²SCAN+rVV10's harmonic ones, of the whole molecule and of the surface's light atoms that it engages. A small imaginary one counts as real, and any under 50 cm⁻¹ is raised to that. Every site is taken to cover 0.2 nm², to match the calculated one, to ignore its neighbours and to trap each molecule that strikes it while it's empty. Desorption follows from that by detailed balance. “At once” marks a constant over kT/h, about 10¹³ s⁻¹, where this theory fails and no spread is given. Tunnelling, other conformers and a weakly bound molecule's free gliding are left out, so the spread isn't the whole error. These are single steps on an ideal face, and not rates of growth.", "celsius": [150, 250, 350, 450], "gas_pressure_Pa": 10, "log10_collisions_with_a_site_per_second": [4.2, 4.2, 4.1, 4.1], "the_whole_molecule": {"vibrations": "calculated", "entropy_of_adsorption_J_per_mol_K_at_250_C_and_1_bar": -155, "desorption": {"log10_prefactor_per_second_at_250_C": 16.0, "arrhenius_activation_energy_eV_at_250_C": {"r²SCAN+rVV10": 0.41, "rev-vdW-DF2": 0.34, "optB88-vdW": 0.49, "HSE06-D3(BJ)": 0.5}, "log10_rate_constant_per_second": {"r²SCAN+rVV10": [11.1, 12.1, 12.7, 13.1], "rev-vdW-DF2": [12.0, 12.8, "at once", "at once"], "optB88-vdW": [10.2, 11.3, 12.1, 12.6], "HSE06-D3(BJ)": [10.0, 11.2, 12.0, 12.5], "spread": [2.0, 1.6, null, null]}}, "log10_share_of_sites_taken_if_it_did_not_react": {"r²SCAN+rVV10": [-6.9, -7.9, -8.5, -9.0], "rev-vdW-DF2": [-7.8, -8.6, -9.2, -9.5], "optB88-vdW": [-5.9, -7.1, -7.9, -8.5], "HSE06-D3(BJ)": [-5.8, -7.0, -7.8, -8.4], "spread": [2.0, 1.6, 1.4, 1.1]}}}, "run_times": ["placing of the adsorbate's starts, by geometry alone: 3 s on 4 vCPUs (AMD EPYC).", "relaxations with a learned potential, and not DFT, 2 runs (141 atoms): 2 to 50 s each on one shared H100.", "anneals by molecular dynamics, and relaxations with a learned potential, and not DFT (141 atoms): 35 s on one shared H100.", "search for poses with the learned potential PET-MAD-S 1.6.0 and D3 (141 atoms): 1,137 s on 16 vCPUs (Intel Xeon).", "r²SCAN+rVV10 relaxation, with the learned potential PET-MAD choosing the steps, 8 runs (120 to 141 atoms): 68 to 597 s each on 16 vCPUs (AMD EPYC, Intel Xeon).", "r²SCAN+rVV10 single point, with a search for lower electronic states, 3 runs (120 to 141 atoms): 175 to 222 s each on 16 vCPUs (AMD EPYC).", "r²SCAN+rVV10 relaxation of a molecule in the DFT code, with the learned potential PET-MAD choosing the steps (21 atoms): 28 s on 8 vCPUs (AMD EPYC).", "r²SCAN+rVV10 single point of a molecule in the DFT code, with a search for lower electronic states (21 atoms): 63 s on 8 vCPUs (AMD EPYC).", "r²SCAN+rVV10 force constants by finite differences in the DFT code, 2 runs (141 atoms): 1,267 to 1,351 s each on 16 vCPUs (AMD EPYC).", "r²SCAN+rVV10 force constants by finite differences in the DFT code (21 atoms): 819 s on 8 vCPUs (AMD EPYC).", "rev-vdW-DF2 single point, with a search for lower electronic states, 2 runs (120 to 141 atoms): 99 to 136 s each on 16 vCPUs (AMD EPYC).", "optB88-vdW single point, with a search for lower electronic states, 2 runs (120 to 141 atoms): 162 to 198 s each on 16 vCPUs (Intel Xeon).", "HSE06-D3(BJ) single point, with a search for lower electronic states, 2 runs (120 to 141 atoms): 609 to 792 s each on 16 vCPUs (AMD EPYC).", "rev-vdW-DF2 single point of a molecule in the DFT code, with a search for lower electronic states (21 atoms): 24 s on 8 vCPUs (AMD EPYC).", "optB88-vdW single point of a molecule in the DFT code, with a search for lower electronic states (21 atoms): 28 s on 8 vCPUs (AMD EPYC).", "HSE06-D3(BJ) single point of a molecule in the DFT code, with a search for lower electronic states (21 atoms): 12 s on one H200."]}